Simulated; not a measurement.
{"formula": "HfPtGe", "space_group": "Pnma", "property": "Seebeck coefficient against doping and temperature", "of": {"carriers": "electrons"}, "method": {"name": "Boltzmann equation at a constant relaxation time, on HSE06's bands with spin–orbit coupling, as our own script fitted them to its levels and r²SCAN's", "program": "The DFT code and BoltzTraP2 26.3.1", "known_error": "In our tests on five undoped semimetals at 300 K, it had the wrong sign in two, and missed the measured coefficients by 8 to 79 μV/K, while it gave another, Fe₂VAl, a false gap of about 1 eV. In later tests with the DFT code on ScAs and WSi₂, whose bands overlap by over 1 eV, it had the right signs, and missed their small coefficients by up to 7 μV/K. Our only test on a doped crystal whose bands overlap by over 0.1 eV in r²SCAN was Cu₃SbSe₄, which is really a semiconductor, and there it missed measured coefficients by up to 370 μV/K."}, "notes": ["BoltzTraP2 interpolated the bands from 646 k-points that symmetry leaves distinct, and misses further points near the edges by about 6 meV.", "Each mass is that of one parabolic band with as many electrons and the same conductivity or Seebeck coefficient. Those are of the electrons alone, and count the undoped crystal's own among them.", "The values without an axis are for grains of all orientations side by side.", "While one sign of carrier conducts, the coefficient depends on how the relaxation time changes with energy, and not on its length. The second set of values has scattering in proportion to the density of states, which in doped crystals missed measurements by more, nearly always falling short, and sometimes had the wrong sign. Among undoped semimetals it had the measured sign in CoSi, NbP, NbAs, TaAs and ScAs, but on r²SCAN's bands not in Fe₂VAl.", "Doping only moves the Fermi level in the static crystal's bands, which is crude at 10²¹ per cm³. Phonon drag and polarons are left out, and whether the crystal can be so doped or so heated isn't calculated.", "The remaining notes are on the crystal's structure and ground state.", "A real form can lie above another if it is made at high pressure or temperature. DFT can also misrank two forms, as r²SCAN puts rutile above anatase, and hcp Co above bcc."], "caution": "Some of these results are doubtful; see the notes after them.", "structure": {"cell": {"a": 6.632, "b": 3.964, "c": 7.665}, "sites": [["Hf", "4c", 0.0288, 0.25, 0.183], ["Pt", "4c", 0.1438, 0.25, 0.5651], ["Ge", "4c", 0.2507, 0.25, 0.8789]], "relaxed_in": "r²SCAN", "starting_structure": "a calculated one from the Materials Project"}, "values": {"net_doping_per_cm3": [1e+18, 1e+19, 1e+20, 1e+21], "seebeck_coefficient_microvolt_per_K": {"300 K": [-12, -14, -30, -19], "600 K": [-15, -18, -41, -40], "900 K": [-21, -23, -40, -61]}, "seebeck_coefficient_with_scattering_by_density_of_states_microvolt_per_K": {"300 K": [-18, -17, -10, -2], "600 K": [-28, -28, -24, -1], "900 K": [-36, -36, -33, -1]}, "seebeck_coefficient_by_axis_microvolt_per_K": {"a": {"300 K": [17, 17, 11, -31], "600 K": [40, 38, 20, -60], "900 K": [43, 41, 23, -79]}, "b": {"300 K": [-29, -30, -34, -18], "600 K": [-42, -43, -55, -34], "900 K": [-46, -47, -58, -50]}, "c": {"300 K": [-12, -19, -68, -16], "600 K": [-22, -27, -71, -39], "900 K": [-36, -39, -62, -69]}}, "conductivity_over_relaxation_time_1e18_per_ohm_m_s": {"300 K": [16, 16, 18, 60], "600 K": [19, 19, 21, 57], "900 K": [25, 25, 26, 54]}, "conductivity_over_relaxation_time_by_axis_1e18_per_ohm_m_s": {"a": {"300 K": [15, 14, 13, 29], "600 K": [16, 16, 15, 29], "900 K": [19, 18, 18, 29]}, "b": {"300 K": [25, 25, 32, 94], "600 K": [30, 30, 34, 90], "900 K": [37, 37, 40, 84]}, "c": {"300 K": [7.2, 7.3, 10, 55], "600 K": [12, 12, 14, 53], "900 K": [18, 19, 20, 50]}}, "undoped_seebeck_coefficient_microvolt_per_K": {"300 K": -12, "600 K": -15, "900 K": -21}, "undoped_seebeck_coefficient_with_scattering_by_density_of_states_microvolt_per_K": {"300 K": -18, "600 K": -28, "900 K": -36}, "undoped_seebeck_coefficient_by_axis_microvolt_per_K": {"a": {"300 K": 17, "600 K": 40, "900 K": 43}, "b": {"300 K": -29, "600 K": -42, "900 K": -46}, "c": {"300 K": -11, "600 K": -21, "900 K": -36}}, "undoped_conductivity_over_relaxation_time_1e18_per_ohm_m_s": {"300 K": 16, "600 K": 19, "900 K": 25}, "undoped_conductivity_over_relaxation_time_by_axis_1e18_per_ohm_m_s": {"a": {"300 K": 15, "600 K": 16, "900 K": 19}, "b": {"300 K": 25, "600 K": 30, "900 K": 37}, "c": {"300 K": 7.2, "600 K": 12, "900 K": 18}}, "undoped_carriers_of_each_sign_per_cm3": {"300 K": 6.2e+19, "600 K": 1e+20, "900 K": 1.8e+20}, "fermi_level_above_the_conduction_band_bottom_eV": {"300 K": [0.08, 0.09, 0.14, 0.41], "600 K": [0.09, 0.1, 0.13, 0.4], "900 K": [0.11, 0.11, 0.14, 0.37]}, "conductivity_mass_in_electron_masses": {"300 K": [0.23, 0.23, 0.26, 0.47], "600 K": [0.28, 0.28, 0.3, 0.49], "900 K": [0.34, 0.34, 0.35, 0.53]}, "seebeck_mass_in_electron_masses": {"300 K": [0.53, 0.54, 0.59, 0.64], "600 K": [0.62, 0.63, 0.65, 0.69], "900 K": [0.69, 0.69, 0.7, 0.77]}, "highest_power_factor_over_relaxation_time_1e10_W_per_m_K2_s": {"300 K": 4.6, "600 K": 12, "900 K": 20}, "doping_at_that_power_factor_per_cm3": {"300 K": 4e+20, "600 K": 5e+20, "900 K": 8e+20}, "seebeck_coefficient_at_that_power_factor_microvolt_per_K": {"300 K": -38, "600 K": -58, "900 K": -65}, "overlap_of_these_bands_eV": 0.26}, "ground_state": {"method": "r²SCAN", "program": "dft", "energy_above_hull_meV_per_atom": 108, "magnetic_order": "none"}, "notes_on_the_results": {"notes": ["The bands are r²SCAN's, corrected by a fit to HSE06's own levels at 54 k-points. Near the edges the fit misses a point that is left out of it by about 17 meV, on average.", "The bands have an overlap of 0.26 eV, against an overlap of 0.22 eV in r²SCAN with spin–orbit coupling. A narrow gap or an overlap can change much with the method, and these results with it.", "Within 0.3 eV of their bottom, the conduction bands have minima at a point near k = (0.42, 0, 0.42) (4 valleys), at the zone-boundary point k = (0.5, 0, 0.5) (one valley, 0.02 eV higher) and at a point near k = (0, 0, 0.35) (2 valleys, 0.17 eV higher). Here k is in the reciprocal axes of the conventional cell. Valleys with a barrier of under 15 meV between them count as one.", "If the real crystal has a gap, even HSE06 may leave it too narrow or closed, since the structure was relaxed without one, which can move the bonds that set it.", "The undoped crystal's own electrons and holes change the coefficient by 10 μV/K or more up to 10²⁰ per cm³ at 300 K, up to 10²⁰ at 600 K and up to 10²⁰ at 900 K, and the second set's often at heavier doping and lower temperature too. Those values hang on the overlap, and on giving electrons and holes the same relaxation time.", "The undoped values hang on the overlap, and the coefficient above all on the assumption that electrons and holes have the same relaxation time.", "The highest power factor is sought among the dopings of 10¹⁷ to 10²¹ per cm³ that give the coefficient the carriers' own sign, and leave the Fermi level within 0.5 eV of the overlap. At 300, 600 and 900 K its coefficient is under 100 μV/K in size, so the carriers' own conduction of heat would leave a poor thermoelectric.", "The remaining notes are on the crystal's structure and ground state.", "The crystal lies 108 meV per atom above another structure of this formula, one built by analogy with a form of TiPtGe, in space group F-43m."]}, "run_times": {"this_property": ["r²SCAN+SOC single point with band energies, 15 runs (12 atoms, 270 k-points): from 21 s (bands at 11 k-points) to 76 s (bands at 49 k-points) on 16 vCPUs (AMD EPYC), summing to 11 min.", "Gaussian-process model of a hybrid's correction to the bands, 4 runs: 2 s each on 4 vCPUs (Intel Xeon), summing to 8 s.", "HSE06+SOC single point with band energies, 7 runs (12 atoms, 45 k-points, bands at 6 k-points, light settings): 88 s to 1.9 min each on 32 vCPUs, summing to 13 min.", "BoltzTraP2, band interpolation and Boltzmann transport (12 atoms, 8 bands, 646 irreducible k-points): 20 s on 4 vCPUs (Intel Xeon).", "BoltzTraP2, band interpolation and search for valleys (12 atoms, 8 bands, 646 irreducible k-points): 18 s on 4 vCPUs (Intel Xeon).", "Together these used 9.6 vCPU-hours."]}}